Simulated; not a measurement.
{"formula": "Rb2SBr6", "space_group": "Fm-3m", "property": "band gap under pressure", "method": {"name": "r²SCAN+rVV10, from cells of slightly less and more volume with the shape and atoms relaxed, at 0 K", "program": "dft", "known_error": "In our tests of r²SCAN on nine mostly stiff crystals without moments, the gap's dE/d ln V was on average 1.0 eV from the measured one and its dE/dP 7 meV per GPa, though a soft crystal's error per GPa can be many times that."}, "notes": ["The remaining notes are on the crystal's structure and ground state.", "The gap of a halide in r²SCAN+rVV10 is typically 25 to 35% too narrow, by our tests."], "caution": "Some of these results are doubtful; see the notes after them.", "structure": {"cell": {"a": 10.329}, "sites": [["Rb", "8c", 0.25, 0.25, 0.25], ["S", "4a", 0, 0, 0], ["Br", "24e", 0.2422, 0, 0]], "relaxed_in": "r²SCAN+rVV10", "starting_structure": "a calculated one, made by putting other elements into a structure from the Materials Project or the Crystallography Open Database and relaxing it with the learned potential PET-OMat"}, "values": {"gap_slope_with_pressure_meV_per_GPa": -111, "gap_slope_with_log_volume_eV": 2.04, "least_direct_gap_slope_with_log_volume_eV": null, "hydrostatic_bulk_modulus_GPa": 18.3}, "ground_state": {"method": "r²SCAN+rVV10", "program": "dft", "energy_above_hull_meV_per_atom": 3, "band_gap_eV": 1.47, "magnetic_order": "none"}, "notes_on_the_results": {"notes": ["With 2% less and more volume (steps of 0.02 in ln V), and the shape and atoms relaxed, the pressure changes by +0.39 and −0.34 GPa, which is a bulk modulus of 18.3 GPa.", "The r²SCAN+rVV10 gap changes by −42 meV when squeezed and by +40 meV when stretched, so dE/d ln V is 2.04 eV and dE/dP is −111.2 meV per GPa.", "The least direct gap changes by −27 meV when squeezed and by +16 meV when stretched. Those make no single slope. The squeezed side alone gives a dE/d ln V of 1.36 eV and the stretched side 0.78, and neither counts as a result."]}, "run_times": {"this_property": ["r²SCAN+rVV10 relaxation in a fixed cell, 3 runs (9 atoms, 5×5×5 k-mesh): from 14 s (2 steps) to 20 s (3 steps) on 4 vCPUs (Intel Xeon), summing to 52 s.", "r²SCAN+rVV10 single point with band energies, 3 runs (9 atoms, bands at 9 k-points): from 11 s (4×4×4 k-mesh) to 11 s (3×3×3 k-mesh) on 4 vCPUs (Intel Xeon), summing to 33 s.", "Together these used 5.7 vCPU-minutes."]}}